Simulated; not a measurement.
{"formula": "RbMnPuS3", "space_group": "Cmcm", "property": "refractive index and optical absorption", "method": {"name": "r²SCAN+rVV10 by independent particles, moved to HSE06's gap, without excitons, local fields, phonons or spin–orbit coupling", "program": "dft", "known_error": "In our test on PbTe, whose gap spin–orbit coupling nearly closes, this method falsely made it a solar cell of 28% efficiency."}, "notes": ["Spin–orbit coupling, which is left out, splits a partly filled f shell, and may change the gap and this spectrum markedly.", "HSE06 can hold up moments and open a false gap in a compound that is really a metal, as many with one d electron or a mixed valence are.", "The onsets share the error of HSE06's gap. We have no test on such magnets, and in our tests on four magnetic dioxides of actinides HSE06 missed the measured gap by 0.3 eV on average.", "Coordinates of k are in the reciprocal axes of the conventional cell.", "The remaining notes are on the crystal's structure and ground state.", "A partly filled 5f shell has several states in r²SCAN, and a calculation can end in one that is up to 0.1 eV per atom above the lowest, with another gap and another ranking of the magnetic orders.", "r²SCAN puts the filled 5f levels of plutonium too high and the empty ones too low, so the real gap may be much wider than r²SCAN's.", "The ground state's two gaps alone don't show whether spin–orbit coupling has inverted the bands.", "With spin–orbit coupling a gap in r²SCAN+rVV10 is usually too narrow, unless the bands are inverted, so it needn't be nearer the real one than the gap without.", "r²SCAN+rVV10 can choose the wrong magnetic order, or give one to a crystal that really has none."], "caution": "Some of these results are doubtful; see the notes after them.", "values": {"refractive_index_at_long_wavelengths": 2.22, "electronic_permittivity": 4.93, "refractive_index_at_589_nm": 2.41, "refractive_index_at_589_nm_by_polarisation": {"along a": 2.53, "along b": 2.1, "along c": 2.56}, "birefringence_at_long_wavelengths": 0.292, "birefringence_at_589_nm": 0.463, "abbe_number": null, "onset_of_direct_absorption_at_1_per_μm_eV": 2.32, "onset_above_band_gap_eV": 0.65, "onset_of_direct_absorption_at_10_per_μm_eV": 2.74, "direct_absorption_at_589_nm_per_μm": 0, "efficiency_of_an_ideal_solar_cell_0.5_μm_thick_by_direct_absorption_percent": 10.3}, "structure": {"cell": {"a": 4.129, "b": 14.333, "c": 10.73}, "sites": [["Rb", "4c", 0, 0.2598, 0.25], ["Mn", "4c", 0, 0.5373, 0.25], ["Pu", "4a", 0, 0, 0], ["S", "4c", 0, 0.9443, 0.25], ["S", "8f", 0, 0.3777, 0.562]], "relaxed_in": "r²SCAN+rVV10", "starting_structure": "a calculated one from the Alexandria database"}, "ground_state": {"method": "r²SCAN+rVV10", "program": "dft", "energy_above_hull_meV_per_atom": 24, "magnetic_order": "ferrimagnetic"}, "notes_on_the_results": {"notes": ["Spin–orbit coupling takes much of r²SCAN+rVV10's gap, so this spectrum, which lacks it, may be far from the real one.", "Every transition is moved up by 1.61 eV, which makes the least direct gap 2.32 eV, as in HSE06. The band gap in HSE06 is 1.67 eV, and without phonons nothing is absorbed between the two.", "The transition across r²SCAN+rVV10's least direct gap, at a point near k = (0.52, 0, 0), is weak: its Kane energy 2|p|²/m is 0.06 eV, as a mean over polarisations (0.19 along a, 0.00 along b and 0.00 along c). That is summed over the 2 transitions within about 0.03 eV of the lowest. No transition at that point up to 3.0 eV higher has a mean Kane energy of 1 eV.", "Some polarisation reaches 1 per μm at 2.32 eV, and at 2.53 eV all of them do, a spread of 0.21 eV. By axis, it is first reached at 2.32 eV along a, 2.42 eV along b and 2.53 eV along c.", "Up to 9 eV, the mean ε₂, smoothed by 0.1 eV, has 5 peaks, of which the lowest in energy and the most prominent are 2.1 at 2.9 eV, 2.1 at 3.4 eV, 5.4 at 6.9 eV and 5.5 at 8.8 eV.", "The mean index rises by 0.3341 from 656 to 486 nm, for an Abbe number of 4.2, which doesn't count, since the crystal absorbs at or near those wavelengths.", "Sunlight (AM1.5G) offers 23.3 mA/cm² above the band gap of 1.67 eV, of which a film 500 nm thick on a mirror, with no reflection at its front, absorbs 8.3 by direct transitions. With only the radiative loss of a perfect absorber with that gap, a film's efficiency would be 10.3%. With so indirect a gap a real film also absorbs with a phonon's help, as silicon does, and could be far more efficient. That is as uncertain as the absorption near the edge.", "The shift exceeds the gap that it corrects, so the strength of the absorption near the edge is uncertain. Where that absorption is strong, the index is uncertain too, even at long wavelengths. In a magnet one shift for all transitions is crude, and those within an ion's own shell, which colour many such crystals, are missing. With Pu, spin–orbit coupling could lower the edge by anything from almost nothing to about 1.2 eV, and no value from this spectrum is corrected for that. If p, d or f levels of Pu form a band edge, spin–orbit coupling mixes them, which can brighten a weak or forbidden transition, though not one that parity forbids, and can shrink the spread between polarisations. r²SCAN+rVV10 misplaces the f levels of Pu, so the transitions from or to them are unreliable.", "The remaining notes are on the crystal's structure and ground state.", "The ground state's moments on plutonium are the spins alone, without the orbital moments that spin–orbit coupling brings. The real moments on plutonium, and their order, may be quite different, or they may vanish."]}, "run_times": {"this_property": ["HSE06 single point with band energies, 2 runs (12 atoms, 24 k-points, bands at 5 k-points, spin-polarised): 3.3 to 5.7 min each on 16 vCPUs (Intel Xeon).", "PBEsol+U single point, 2 runs (12 atoms, 10 k-points, spin-polarised): 10 to 20 s each on 4 vCPUs (Intel Xeon).", "PBEsol+U search for the lowest filling of the orbitals (12 atoms, 10 k-points, spin-polarised, light settings): 90 s on 4 vCPUs (Intel Xeon).", "r²SCAN+rVV10 single point with independent-particle optics, 2 runs (12 atoms, 144 k-points, spin-polarised): 50 s (1 k-point for the optics, 53 empty bands) and 6.2 min (92 empty bands, k·p interpolation between the k-points) on 16 vCPUs (Intel Xeon).", "Together these used 4.4 vCPU-hours."]}}